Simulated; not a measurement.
{"formula": "Ba4Zr3TiO12", "space_group": "I4mm", "property": "surface energy and band edges", "of": {"face": "(0 0 1)", "terminations": ["Zr3TiO8, with Ba4O3 at 2.06 Å beneath it as cut", "O, with Ba4O3 at 0.11 Å beneath it as cut"]}, "method": {"name": "r²SCAN on a slab", "program": "dft"}, "notes": ["Those differ slightly, which adds to the error of any difference between the runs, and can by itself fail a check.", "The cut breaks 23.2 Ba–O (2.96 to 2.97 Å), 4.4 Zr–O (2.06 to 2.07 Å) and 1.5 Ti–O (1.92 Å) bonds per nm², for the two new faces together.", "The slab's two sides differ, so its energy and stress are their means, and any pair of numbers is in the order of the terminations.", "The slab is bare and stoichiometric. A learned potential (PET-OMat) chose its cut.", "The remaining notes are on the crystal's structure and ground state.", "In a wide-gap oxide of Ti, V, Nb, Ta, Mo or W, the gap in r²SCAN is typically 0 to 15% below the measured edge of absorption, by our tests."], "caution": "Some of these results are doubtful; see the notes after them.", "values": {"mean_surface_energy_J_per_m2": null, "ionisation_energy_eV": null, "electron_affinity_eV": null}, "structure": {"cell": {"a": 8.302, "c": 8.323}, "sites": [["Ba", "8c", 0.2495, 0.2495, 0], ["Zr", "2a", 0, 0, 0.2465], ["Zr", "4b", 0, 0.5, 0.2521], ["Ti", "2a", 0, 0, 0.7446], ["O", "2a", 0, 0, -0.0012], ["O", "2a", 0, 0, 0.5141], ["O", "4b", 0, 0.5, 0.0032], ["O", "8d", 0.2421, 0, 0.7533], ["O", "8d", 0.25, 0, 0.2558]], "relaxed_in": "r²SCAN", "starting_structure": "an ordered model of a disordered alloy, made by putting other elements into a structure from the Materials Project or the Crystallography Open Database and relaxing it with the learned potential PET-OMat", "slab": {"atoms": 100, "thickness_A": 20.8, "surface_cell": {"a": 8.3, "b": 8.3, "gamma": 90.0}}}, "ground_state": {"method": "r²SCAN", "program": "dft", "energy_above_hull_meV_per_atom": 10, "magnetic_order": "none"}, "notes_on_the_results": {"notes": ["As cut, the slab has an electric field inside, from a polar cut or from charge that passes between its sides, and it wasn't relaxed. Another termination of this face needn't have one. Such a field tilts a slab's levels, and makes its energy depend on its thickness. So its figures are unreliable, and none is given as a value."], "on_the_method": {"known_error": "None applies, since it gives no value."}}, "run_times": {"this_property": ["The learned potential PET-OMat, first guess at the structure, which DFT may not use (20 atoms): 8 s on 4 vCPUs (AMD EPYC).", "The learned potential PET-OMat, screening and relaxations of candidate slabs, 5 runs (at most 128 atoms): from 66 s (1 face) to 6.8 min (13 faces) on 16 vCPUs (AMD EPYC), summing to 13 min.", "r²SCAN single point, 18 runs: from 16 s (40 atoms, 9 k-points, cell with vacuum) to 8.3 min (120 atoms, 40 k-points, cell with vacuum) on 16 vCPUs (AMD EPYC), summing to 24 min.", "r²SCAN single point, 6 runs: from 11 s (20 atoms, 45 k-points) to 26 s (20 atoms, 48 k-points) on 4 vCPUs (AMD EPYC), summing to 93 s.", "r²SCAN relaxation in a fixed cell, 4 runs (cell with vacuum): from 33 s (40 atoms, 9 k-points, 7 steps) to 74 s (100 atoms, 4 k-points, 9 steps) on 16 vCPUs (AMD EPYC), summing to 3.5 min.", "r²SCAN single point with band energies, 2 runs (9 k-points, cell with vacuum): 47 s (60 atoms, bands at 20 k-points) and 1.9 min (100 atoms, bands at 16 k-points) on 16 vCPUs (AMD EPYC).", "r²SCAN single point with band energies (20 atoms, 3×3×3 k-mesh, bands at 1 k-point): 9 s on 4 vCPUs (AMD EPYC).", "HSE06 single point with band energies (20 atoms, 3×3×3 k-mesh, bands at 1 k-point): 34 s on 16 vCPUs (AMD EPYC).", "HSE06 single point, 2 runs (4 k-points, cell with vacuum): 7.6 min (40 atoms) and 16 min (60 atoms) on 16 vCPUs (AMD EPYC).", "r²SCAN single point, 2 runs (100 atoms, cell with vacuum): 1.7 min (9 k-points) and 5.8 min (49 k-points) on 16 vCPUs (AMD EPYC).", "Together these used 20 vCPU-hours.", "These runs were for 7 cuts of its faces together."]}}